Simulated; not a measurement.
{"formula": "Sr2CuAu3Sn4", "space_group": "P-4m2", "property": "optical response and colour of a metal", "method": {"name": "r²SCAN", "program": "dft", "known_error": "In our tests on 21 metals, its reflectance near 633 nm missed the measured one by 4 percentage points in the median, but by 19 to 28 in copper, TiN and AuAl₂, and in an earlier test by 38 in VN."}, "notes": ["The spectrum is that of independent particles, without local fields or spin–orbit coupling. The free electrons' damping isn't calculated, but taken as 0.1 eV. The transitions between bands are smeared by 0.1 eV, and their lifetimes, which would smooth peaks and dips, are left out.", "A reflectance is a flat surface's at normal incidence, and the colour is that of its mirror reflection in daylight. They and ε are means over polarisations. The film is free-standing and has that mean ε, and the sunlight is AM1.5G. The sphere is far smaller than the wavelength, and a value for a range is a mean over photon energy. The dip is the lowest clear local minimum from 390 to 750 nm, and its place is only rough.", "r²SCAN puts the filled d bands of Au too high, so any transitions from them begin too low, in a true metal by some tenths of an eV.", "The lowest plasmon is taken as the first energy at which ε₁ rises through zero with an ε₂ under 2, or under 5 if that zero is sharp. The strongest peak of energy loss can lie far higher. Over 8 eV ε₁ often grazes zero, so the plasmon can be many eV wide, and another zero could have counted. Its energy hasn't been tested against measurement.", "The remaining notes are on the crystal's structure and ground state.", "r²SCAN puts grey tin, the reference for Sn, about 0.1 eV per atom too far below white tin, the metal (against the real difference in Mehl et al., arXiv:2010.07168). So a metal's formation energy can be about 0.1 eV too high for each Sn atom, as our fit to measured intermetallics also finds, with a wide scatter. That changes its energy above the hull only where elemental Sn is a competing phase."], "values": {"unscreened_plasma_energy_of_free_electrons_eV": 5.26, "least_unscreened_plasma_energy_over_polarisations_eV": 4.72, "polarisation_of_plasmon_and_onset": "across c", "lowest_plasmon_eV": 11.97, "interband_onset_eV": null, "reflectance_percent": {"450 nm": 46, "550 nm": 45, "633 nm": 50, "650 nm": 53}, "permittivity_at_633_nm": {"ε1": -3.3, "ε2": 10}, "dip_in_reflectance": {"wavelength_nm": 570, "reflectance_percent": 44}, "interband_ε2": {"0.5 eV": 59, "0.75 eV": 28, "1 eV": 17, "1.25 eV": 25, "1.5 eV": 14, "2 eV": 10, "3 eV": 14, "5 eV": 5.5}, "plasmonic_quality_−ε1/ε2_at_633_nm": 0.32, "colour_CIELAB": {"L*": 73, "a*": 2, "b*": -1, "C*": 2}, "sunlight_absorbed_by_an_opaque_piece_percent": 39, "daylight_through_a_10_nm_film_percent": 36, "width_of_hyperbolic_range_eV": 0.0, "absorption_of_a_small_sphere_in_water_um2_per_um3": {"400 to 700 nm": 20, "700 to 1350 nm": 7.0}, "mean_interband_ε2_from_800_to_2500_nm": 24}, "structure": {"cell": {"a": 4.635, "c": 11.397}, "sites": [["Sr", "2g", 0, 0.5, 0.2379], ["Cu", "1a", 0, 0, 0], ["Au", "1b", 0.5, 0.5, 0], ["Au", "2g", 0, 0.5, 0.642], ["Sn", "1c", 0.5, 0.5, 0.5], ["Sn", "1d", 0, 0, 0.5], ["Sn", "2g", 0, 0.5, 0.8779]], "relaxed_in": "r²SCAN", "starting_structure": "a calculated one from the Alexandria database"}, "ground_state": {"method": "r²SCAN", "program": "dft", "energy_above_hull_meV_per_atom": 12, "magnetic_order": "none"}, "notes_on_the_results": {"notes": ["The free electrons' plasma energy is 5.26 eV (5.5 across c and 4.7 along c). The plasmon is given for light polarised across c, where the crystal conducts best. With the transitions between bands, the lowest plasmon lies at 11.97 eV, where that polarisation's ε₁ rises through zero and ε₂, with the free electrons' part, is 0.81.", "Up to 8 eV, the mean ε₂ of the transitions between bands has a local peak of 14 at 3.0 eV. For light polarised across c, the ε₂ of the transitions between bands is already over 1 at 0.3 eV, the lowest energy that is looked at, so no onset is given. A clear window, in which it stays under 1 just above the plasmon, is looked for only where the plasmon lies under 5 eV.", "At 633 nm, by axis, ε is −4.1 + 12i across c and −1.7 + 7.1i along c. Depending on the polarisation, it reflects 54% across c and 42% along c, a contrast of 11 points by the unrounded values.", "Between 0.5 and 5 eV, a small sphere of it in water absorbs with its most prominent peak at 1.99 eV, where its cross-section for each volume is 21 μm² per μm³ and ε is −1.2 + 7.0i for the polarisation that absorbs most. By 5 eV that cross-section has risen further, to 92. The sphere's plasmon needs ε₁ near −3.5 and a small ε₂.", "From 2.06 eV to 3.10 eV, ε₁ is negative for one polarisation and positive for another. But to count as hyperbolic it has to be larger in size than ε₂ in both, and no such range is 0.05 eV wide. Within that stretch it comes nearest at 2.40 eV, where ε is −3.1 + 13i across c and 5.4 + 11i along c."]}, "run_times": {"this_property": ["r²SCAN single point with independent-particle optics (10 atoms, 256 k-points, 128-point k-mesh for the optics, 157 bands, k·p interpolation between the k-points): 1.8 min on 4 vCPUs (AMD EPYC)."]}}